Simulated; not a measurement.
{"material": "amorphous Al₄₇Si₂₄Y₁₉Ti₁₀ oxide", "family": "silicate glasses and oxynitrides", "design": {"base": "Al", "second": "Si", "second_percent": 24, "third": "Y", "third_percent": 19, "fourth": "Ti", "fourth_percent": 10, "nitrogen": 0}, "nominal_atomic_percent": {"Al": 17.6, "O": 62.55, "Si": 8.99, "Ti": 3.75, "Y": 7.12}, "method": "One cell of this glass, which learned potentials quenched from the melt and DFT then relaxed. One cell's values scatter about the glass's. Springs kept the hot anions from pairing. So fast a quench leaves more disorder than a real glass has, and the composition may really crystallise or unmix. VASP then calculated the cells in r²SCAN+rVV10 at one k-point, without spin. A cell counts as relaxed if no force is over 0.15 eV/Å. A learned potential proposes how the ions follow a strain or a field, and directions in which it slides are pinned. That can leave one cell's modulus a fifth too high. The moduli are Voigt's averages, an upper bound. Neighbours are counted within 1.32 times the cation's usual distance to its three nearest anions, and their means are over the cations. The mean bond length averages each kind of bond's median. The formation energy is from the elements' crystals and molecules, whose runs had their own cutoff and k-meshes, with no correction. The electrons' responses are plain r²SCAN's. The spectrum is of independent electrons on a finer mesh, with the empty bands raised by HSE06's shift. Tauc's line is fitted where α is 30,000 to 100,000 per cm, and no gap is given where it ends well below the cells' lowest transitions. The index is at 633 nm, from ε∞ in a finite field, with that spectrum's dispersion.", "check_against_measurements": {"summary": "Against measurements on dense films and bulk glasses of oxides and oxynitrides, this method's mean error, and its root-mean-square error in a change, were: density 1% low and 5% (45 cases); Young's modulus 18% low and 21% (29 cases); index 1% high and 3% (34 cases); dielectric constant κ 3% low and 37% (76 cases); Tauc gap 13% low and 23% (31 cases, and 1 with no value). Over amorphous materials of all sorts, they were 1% high and 2% for 50 bond lengths, and 1% high and 13% for 53 coordination numbers. No formation energy or thermal conductivity was compared.", "properties": {"density": {"bar": "met", "least_change_taken_as_resolved": "12%"}, "Young's modulus": {"bar": "missed, with an error in a change of 21% (23% among films), against a bar of 11% and 64% for predicting no change", "least_change_taken_as_resolved": "26%"}, "refractive index": {"bar": "missed, with an error in a change of 4.1% among films, against a bar of 3.5% and 19% for predicting no change", "least_change_taken_as_resolved": "7%"}, "dielectric constant κ": {"bar": "missed, with an error in a change of 37% (45% among films), against a bar of 15% and 90% for predicting no change", "least_change_taken_as_resolved": "45%"}, "Tauc gap": {"bar": "missed, with an error in a change of 23%, against a bar of 9% and 39% for predicting no change", "least_change_taken_as_resolved": "26%"}, "mean bond length": {"bar": "missed, with an error in a change of 2.7% among films, against a bar of 2% and 22% for predicting no change", "least_change_taken_as_resolved": "4%"}, "mean coordination number": {"bar": "missed, with an error in a change of 13% (15% among films), against a bar of 10% and 69% for predicting no change", "least_change_taken_as_resolved": "17%"}}}, "atoms_in_the_cell": {"Al": 18, "O": 63, "Si": 9, "Ti": 3, "Y": 8}, "density_g_per_cm3": 3.541, "youngs_modulus_gpa": 106.317, "mean_coordination": 4.895, "mean_bond_length_angstrom": 1.939, "formation_energy_ev_per_atom": -3.29, "bulk_modulus_gpa": 84.362, "shear_modulus_gpa": 41.21, "failures": [], "structure_from_the_learned_potential": {"cubic_cell_side_angstrom": 10.669, "positions_angstrom": {"Al": [[1.851, 3.522, 5.275], [8.879, 8.083, 10.64], [4.422, 8.461, 2.373], [10.245, 9.943, 7.96], [9.671, 9.959, 5.047], [1.281, 4.132, 0.141], [1.712, 8.339, 3.952], [8.895, 5.252, 10.363], [0.02, 4.159, 7.986], [3.595, 8.326, 10.26], [7.645, 6.758, 2.523], [3.945, 1.956, 7.094], [10.107, 2.551, 1.271], [3.077, 4.593, 8.59], [1.182, 5.504, 3.297], [0.537, 0.866, 3.553], [6.632, 5.47, 6.51], [8.354, 2.545, 8.996]], "O": [[10.266, 7.017, 0.403], [2.189, 0.65, 2.944], [4.046, 3.146, 8.336], [1.242, 7.178, 2.651], [1.563, 4.766, 1.765], [6.742, 1.805, 8.666], [5.347, 1.648, 6.02], [6.068, 6.878, 5.631], [3.647, 0.227, 7.218], [7.682, 2.266, 5.896], [9.079, 1.824, 10.594], [1.179, 7.001, 7.845], [0.915, 2.724, 3.962], [2.245, 7.255, 0.034], [5.078, 7.639, 9.634], [0.506, 9.567, 4.214], [3.905, 9.33, 0.995], [9.149, 3.262, 2.689], [1.438, 4.126, 9.012], [9.773, 8.335, 8.777], [3.393, 8.877, 3.752], [8.157, 9.658, 4.2], [8.058, 8.161, 1.583], [0.379, 0.084, 9.649], [10.123, 0.903, 2.112], [9.797, 5.627, 8.616], [2.591, 4.724, 4.187], [7.752, 4.041, 9.689], [3.266, 8.344, 7.11], [0.649, 4.133, 6.359], [5.686, 5.441, 0.101], [8.278, 5.072, 5.855], [1.258, 2.401, 0.765], [8.395, 7.151, 4.144], [1.158, 9.923, 7.214], [4.328, 1.946, 3.609], [3.223, 5.649, 7.189], [2.78, 2.227, 5.871], [8.73, 9.863, 0.041], [1.933, 7.116, 5.236], [9.527, 2.929, 7.774], [0.88, 9.214, 1.226], [6.694, 5.377, 3.217], [10.002, 0.997, 4.887], [9.77, 7.092, 6.366], [4.123, 6.717, 1.914], [5.942, 7.976, 3.197], [9.072, 9.702, 6.622], [7.753, 6.869, 9.87], [2.861, 9.656, 9.355], [6.041, 0.067, 2.402], [5.684, 4.206, 5.658], [4.461, 4.261, 2.113], [4.188, 1.817, 0.833], [8.231, 5.46, 1.387], [3.333, 4.769, 10.423], [10.33, 5.392, 4.229], [6.759, 2.697, 1.16], [5.874, 9.721, 5.644], [8.924, 0.471, 8.508], [6.646, 2.745, 3.649], [10.181, 4.108, 0.188], [6.14, 5.629, 8.172]], "Si": [[10.245, 7.036, 7.925], [6.187, 6.483, 9.544], [4.274, 5.391, 0.981], [0.997, 7.647, 0.995], [2.407, 6.997, 6.782], [6.286, 2.745, 5.229], [9.237, 6.192, 5.127], [9.534, 0.39, 10.018], [2.662, 9.726, 7.755]], "Ti": [[5.456, 1.719, 2.185], [7.533, 3.93, 2.296], [6.74, 8.44, 4.784]], "Y": [[2.106, 0.173, 0.628], [5.653, 3.156, 9.953], [7.221, 0.416, 6.975], [9.601, 3.109, 5.187], [4.744, 5.675, 4.042], [8.172, 10.301, 2.159], [2.68, 2.881, 2.479], [3.813, 0.235, 4.742]]}}, "structure_relaxed_by_dft": {"cubic_cell_side_angstrom": 10.685, "positions_angstrom": {"Al": [[1.843, 3.546, 5.287], [8.901, 8.095, 10.661], [4.437, 8.47, 2.376], [10.257, 9.953, 7.983], [9.69, 9.965, 5.06], [1.285, 4.147, 0.143], [1.723, 8.352, 3.957], [8.902, 5.251, 10.377], [0.013, 4.157, 7.996], [3.611, 8.352, 10.276], [7.651, 6.765, 2.528], [3.947, 1.969, 7.099], [10.125, 2.563, 1.268], [3.071, 4.589, 8.612], [1.191, 5.522, 3.297], [0.536, 0.873, 3.555], [6.652, 5.482, 6.507], [8.361, 2.542, 9.011]], "O": [[10.291, 7.034, 0.409], [2.192, 0.656, 2.953], [4.048, 3.144, 8.362], [1.257, 7.195, 2.653], [1.573, 4.779, 1.77], [6.747, 1.802, 8.68], [5.346, 1.656, 6.025], [6.095, 6.894, 5.627], [3.637, 0.236, 7.207], [7.689, 2.265, 5.915], [9.096, 1.835, 10.608], [1.169, 7.018, 7.849], [0.917, 2.727, 3.974], [2.261, 7.28, 0.035], [5.099, 7.665, 9.651], [0.513, 9.578, 4.226], [3.919, 9.349, 1.001], [9.164, 3.264, 2.69], [1.428, 4.131, 9.026], [9.776, 8.341, 8.796], [3.403, 8.893, 3.749], [8.177, 9.656, 4.207], [8.08, 8.17, 1.591], [0.38, 0.084, 9.662], [10.15, 0.91, 2.102], [9.806, 5.627, 8.633], [2.592, 4.739, 4.196], [7.756, 4.039, 9.71], [3.271, 8.358, 7.129], [0.636, 4.147, 6.368], [5.672, 5.441, 0.075], [8.292, 5.071, 5.845], [1.266, 2.412, 0.769], [8.412, 7.154, 4.139], [1.154, 9.932, 7.235], [4.345, 1.952, 3.615], [3.223, 5.661, 7.227], [2.791, 2.262, 5.874], [8.757, 9.875, 0.057], [1.953, 7.131, 5.243], [9.537, 2.925, 7.796], [0.886, 9.234, 1.23], [6.705, 5.381, 3.224], [9.998, 0.99, 4.873], [9.765, 7.099, 6.379], [4.135, 6.729, 1.91], [5.958, 7.968, 3.189], [9.084, 9.723, 6.637], [7.768, 6.874, 9.901], [2.879, 9.681, 9.368], [6.06, 0.06, 2.418], [5.693, 4.222, 5.666], [4.471, 4.271, 2.114], [4.196, 1.805, 0.845], [8.227, 5.465, 1.387], [3.311, 4.771, 10.446], [10.359, 5.411, 4.231], [6.771, 2.688, 1.168], [5.881, 9.746, 5.619], [8.926, 0.463, 8.538], [6.658, 2.754, 3.663], [10.197, 4.121, 0.2], [6.181, 5.668, 8.167]], "Si": [[10.251, 7.04, 7.939], [6.2, 6.493, 9.555], [4.268, 5.398, 0.976], [1.006, 7.664, 0.999], [2.41, 7.009, 6.798], [6.292, 2.754, 5.245], [9.255, 6.199, 5.127], [9.551, 0.394, 10.046], [2.666, 9.745, 7.766]], "Ti": [[5.47, 1.713, 2.191], [7.544, 3.936, 2.302], [6.751, 8.455, 4.779]], "Y": [[2.113, 0.183, 0.632], [5.657, 3.132, 9.982], [7.227, 0.405, 6.993], [9.602, 3.105, 5.184], [4.753, 5.689, 4.036], [8.194, 10.314, 2.17], [2.688, 2.886, 2.488], [3.818, 0.239, 4.741]]}}, "run_times": ["melt and quench on the learned potential PET-MAD-S 1.6 (with VASP's single points, to correct its pressure), 6 runs (99 to 101 atoms): 5,251 to 7,307 s each on 4 vCPUs (AMD EPYC).", "r²SCAN+rVV10 relaxation in VASP, 6 runs (99 to 101 atoms): 354 to 917 s each on 16 vCPUs (AMD EPYC, Intel Xeon).", "r²SCAN response to a field in VASP, 4 runs (99 to 101 atoms): 1,406 to 2,520 s each on 16 vCPUs (AMD EPYC).", "r²SCAN+rVV10 force constants in VASP, 4 runs (99 to 101 atoms): 640 to 948 s each on 16 vCPUs (AMD EPYC, Intel Xeon).", "r²SCAN+rVV10 elastic constants in VASP, 6 runs (99 to 101 atoms): 921 to 1,414 s each on 16 vCPUs (AMD EPYC).", "HSE06 levels in VASP, 4 runs (99 to 101 atoms): 162 to 415 s each on 16 vCPUs (AMD EPYC, Intel Xeon).", "r²SCAN optical spectrum in VASP, 4 runs (99 to 101 atoms): 536 to 1,334 s each on 16 vCPUs (AMD EPYC, Intel Xeon)."]}